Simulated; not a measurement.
{"step": "SiCl4* → SiCl3* + Cl*", "covered_by": "SiCl*, 4 in the cell, or 3.8 a nm²", "face": "δ-Ni₂Si(100)", "about": "Part of a network of reactions for the thermal atomic layer deposition of Ni2Si on itself. The slab was cut from the crystal at rev-vdW-DF2's lattice (a = 5.016, b = 3.715, c = 7.040 Å), and is 6.9 Å thick, with its lowest 44% of atoms held and Ni outermost. In rev-vdW-DF2 it had the lowest surface energy, by only 1 to 3%, of 57 endings of 9 low-index faces that aren't polar, each in its smallest cell, at chemical potentials midway between those of the film's equilibria with its two neighbouring solids. In rev-vdW-DF2's tests of this slab with Cl, CO and an adatom, a finer k-mesh than the energies' moved an energy of adsorption by up to 0.007 eV (0.5%), a wider cell (where the site was the same) by 0.009 eV (0.7%), and more held layers by 0.07 eV (5.0%), where the percentages are of those energies' mean size. The film is taken to be this form of the crystal, though it may grow in another, or be amorphous.", "method": "Plane-wave PAW DFT in our DFT code. rev-vdW-DF2 made the structures and vibrations, from starts that learned potentials proposed, and r²SCAN+rVV10, optB88-vdW and RPBE are single points on those structures. optB88-vdW is close kin to rev-vdW-DF2, so their agreement shows little. RPBE has no dispersion, so it binds large fragments too weakly, to the slab and to each other. A star marks what is adsorbed. Energies are electronic, with no zero-point energy unless they say so. PET-MAD ran with D3 dispersion. The slab is Ni48Si24, with its lowest 32 atoms held, in a cell of 1.05 nm² by 25 Å, with a dipole correction. Its k-mesh is 2×2 shifted for structures and 3×3 for energies, which are extrapolated from a Gaussian smearing of 0.2 eV. Each energy had a search for lower electronic states. rev-vdW-DF2's also tested for a magnet, and the other methods have spin only where it found one. In a bond or a structure the slab's atoms are marked (s) and the layer's (l), and z is from the slab's highest atom under the layer alone. Atoms count as bonded within 1.22 times the sum of their covalent radii plus 0.1 Å, and hollows of different stacking aren't told apart. Wavenumbers are with the slab held still, so by the reduced mass the stretch of a bond to one of its atoms is too low, by up to about half where that atom is much the lighter. The layer is held still too, so the stretch of a heavy atom's bond to one of its light atoms can be several times too low. The layer's copies are spectators, and whatever the equation names is added to them. Every structure has that same count, which stay whole on the slab but are arranged anew, and its energy is taken against the layer alone, as its own search arranged it, which needn't be the lowest way. What is added can squeeze the spectators into the rest of a small cell, which can cost more than on a wide face at this coverage. Only a metal atom that is added, bare or in a complex, may bond to spectators, and not if one of its ligands is their like. Any other bond to one counts as another species, and so as another step. Whether such a layer would form, or last at a process's temperature, isn't tested here. Each reactant and product is at its lowest found, in a cell of its own with the whole layer. But SiCl4* was sought by landing the free molecule, so a lower form may lie behind a barrier. A path may pass through such a form, and the values still count from the given one.", "the_layer_alone_in_rev-vdW-DF2": {"copies_by_their_bonds": {"Si to 2 Ni": 2, "Si to 3 Ni": 1, "Si to 3 Ni and 1 Si": 1}, "contacts_of_bonding_length_between_copies": {"Si–Si": 3}}, "search": "The learned potential PET-MAD began 18 scans and 40 guesses with the bonds half made, tried tops in 64 further arrangements of the spectators, and refined the lowest. DFT tried 2 of its lowest paths, and a lower one may exist. Moves between sites, of the spectators too, are taken to be faster than the step.", "known_errors": ["Against 15 barriers of small molecules on Ru, Rh, Ir and NiAl, derived from measurements (three are those of functionals that match molecular beams, one of them RPBE), the mean absolute error was 0.41 eV (46% of the mean size) in rev-vdW-DF2, 0.50 (55%) in r²SCAN+rVV10, 0.35 (39%) in optB88-vdW and 0.16 (18%) in RPBE. On average rev-vdW-DF2 put the 7 from the gas 0.56 eV (77%) too low, the 5 splittings on the surface 0.29 eV (31%) too low and the 3 recombinations 0.28 eV (22%) too high. In rev-vdW-DF2, 29 differences between them of over 0.2 eV (0.87 on average) were 58% off, and 86% had the right sign. So rev-vdW-DF2 missed our pass mark (0.2 eV and 25%, with differences under 50% off and 85% right in sign). RPBE met it. Trends between faces are barely tested. No measured case had a halogen, a precursor or a large ligand, or was on Mo or a silicide.", "That check is of clean faces. Among spectators only two values were checked, water's binding among O on Ru and CO's barrier to burning among O on Rh (with 0.44 of a layer, against the measured 0.5), and the mean absolute error was 0.18 eV (20% of the mean size) in rev-vdW-DF2, 0.33 (37%) in r²SCAN+rVV10, 0.18 (21%) in optB88-vdW and 0.27 (30%) in RPBE. These are too few for a pass.", "A lower arrangement may exist. A fragment that is no step's reactant has seldom had such a start.", "Of 161 random states and tops on covered faces, a search twice as long from another seed found one lower by over 0.1 eV for 29 (18%), by 1.12 eV at most, and only a higher one for 25. It found one for 1 of the 2 that had none.", "In 14 random cases with no spin in the narrower cells, VASP's r²SCAN+rVV10 gave the saddles' heights over their two ends within 0.008 eV of this program's on average (1.0% of their mean size), and 0.04 eV at worst."], "outcome": "The top is a saddle that was converged on DFT's forces, with a negative curvature along its mode. DFT relaxations from its two sides gave the structures before and after it. Those could stop at 0.05 eV/Å, so either may be a shelf and no true minimum. The saddle's mode hardly changes the reacting Si–Cl distance, so it's mainly another motion, such as a turn, a slide or an approach to the slab.", "top_above_the_reactants_eV": {"covered": {"rev-vdW-DF2": 0.5, "r²SCAN+rVV10": 0.4, "optB88-vdW": 0.51, "RPBE": 0.66, "range": "0.26 eV, 50% of their mean size (0.11 eV without RPBE)"}, "clean": {"rev-vdW-DF2": 0.4, "r²SCAN+rVV10": 0.45, "optB88-vdW": 0.44, "RPBE": 0.5}}, "top_above_the_free_molecule_eV": {"covered": {"rev-vdW-DF2": -0.49, "r²SCAN+rVV10": -0.66, "optB88-vdW": -0.54, "RPBE": 1.03, "range": "1.69 eV, 249% of their mean size (0.17 eV without RPBE)", "signs": "differ, but only by RPBE's"}, "clean": {"rev-vdW-DF2": -0.55, "r²SCAN+rVV10": -0.7, "optB88-vdW": -0.55, "RPBE": 0.59}}, "top_above_the_products_eV": {"covered": {"rev-vdW-DF2": 1.52, "r²SCAN+rVV10": 1.62, "optB88-vdW": 1.46, "RPBE": 1.45, "range": "0.17 eV, 11% of their mean size (0.16 eV without RPBE)"}, "clean": {"rev-vdW-DF2": 1.55, "r²SCAN+rVV10": 1.62, "optB88-vdW": 1.54, "RPBE": 1.52}}, "reaction_energy_eV": {"covered": {"rev-vdW-DF2": -1.01, "r²SCAN+rVV10": -1.22, "optB88-vdW": -0.95, "RPBE": -0.8, "range": "0.42 eV, 42% of their mean size (0.27 eV without RPBE)", "signs": "agree"}, "clean": {"rev-vdW-DF2": -1.15, "r²SCAN+rVV10": -1.18, "optB88-vdW": -1.1, "RPBE": -1.02}}, "rise_of_the_top_from_the_clean_face_eV": {"rev-vdW-DF2": 0.05, "r²SCAN+rVV10": 0.04, "optB88-vdW": 0.01, "RPBE": 0.44, "range": "0.43 eV, 319% of their mean size (0.04 eV without RPBE)", "signs": "too near zero to tell"}, "rates": {"about": "By transition-state theory, at kT/h over the highest in free energy of the top and the two sides, with no tunnelling, diffusion or count of equivalent paths. Where two fragments meet, a constant is per site, and is to be multiplied by both coverages. The adsorbate's atoms vibrate harmonically on a rigid slab, with imaginary modes and those under 50 cm⁻¹ raised to that, which understates the entropy of what is loosely bound. They leave out the layer's own vibrations and the entropy of its arrangements.", "°C": [200, 300, 400], "forward": {"rev-vdW-DF2_zero_point_change_to_the_top_eV": -0.01, "rev-vdW-DF2_prefactor_over_the_top_at_300_°C_per_s": "8.5e+11", "log10_rate_constant_per_s": {"rev-vdW-DF2": [6.7, 7.6, 8.3], "r²SCAN+rVV10": [7.8, 8.5, 9.1], "optB88-vdW": [6.6, 7.6, 8.2], "RPBE": [5.1, 6.3, 7.1], "range": [2.7, 2.2, 2.0], "range_without_RPBE": [1.2, 0.9, 0.9]}}, "backward": {"rev-vdW-DF2_zero_point_change_to_the_top_eV": 0.01, "rev-vdW-DF2_prefactor_over_the_top_at_300_°C_per_s": "2.9e+12", "log10_rate_constant_per_s": {"rev-vdW-DF2": [-3.7, -0.9, 1.1], "r²SCAN+rVV10": [-4.8, -1.8, 0.3], "optB88-vdW": [-3.1, -0.4, 1.5], "RPBE": [-3.1, -0.4, 1.5], "range": [1.7, 1.4, 1.2], "range_without_RPBE": [1.7, 1.4, 1.2]}}, "from_the_gas": {"about": "Of an ideal gas that is trapped at every collision, and then either leaves or takes this step, on 15 sites a nm². It assumes a free way to where the path begins, which may be a ready hole in the layer, so the real chance may be orders of magnitude lower.", "collisions_per_site_and_s_at_10_Pa": [6200.0, 5600.0, 5200.0], "log10_chance_per_collision_if_the_way_in_is_free": {"rev-vdW-DF2": [-0.1, -0.3, -0.6], "r²SCAN+rVV10": [0.0, 0.0, -0.1], "optB88-vdW": [0.0, -0.2, -0.4], "RPBE": [-15.6, -13.5, -11.9], "range": [15.6, 13.5, 11.8], "range_without_RPBE": [0.1, 0.3, 0.5]}}}, "in_rev-vdW-DF2": {"apart": {"SiCl4*": "Cl to 1 Ni", "Cl*": "Cl to 2 Ni", "SiCl3*": "Si to 1 Ni; Cl to 1 Ni"}, "along_the_path": {"before": {"eV_against_the_top_on_the_structures_mesh": -0.32, "parting_Si2–Cl4_Å": 2.07, "bonded": "Cl to 1 Ni (×2)"}, "top": {"eV_against_the_top_on_the_structures_mesh": 0.0, "parting_Si2–Cl4_Å": 2.08, "bonded": "Cl to 1 Ni (×3); Si to 1 Ni"}, "after": {"eV_against_the_top_on_the_structures_mesh": -0.73, "parting_Si2–Cl4_Å": 3.05, "bonded": "Cl to 1 Ni (×2); Si to 1 Ni; Cl to 2 Ni"}}, "at_the_top": {"bonds_to_the_slab_Å": {"Cl1–Ni(s)": [2.39], "Si2–Ni(s)": [2.72], "Cl3–Ni(s)": [2.36], "Cl4–Ni(s)": [2.33]}, "own_bonds_Å": {"Cl1–Si2": 2.1, "Si2–Cl3": 2.08, "Si2–Cl4": 2.08, "Si2–Cl5": 2.06}, "bader_charge_e": -0.06, "bader_charges_e": {"Cl1": -0.68, "Si2": 2.65, "Cl3": -0.67, "Cl4": -0.67, "Cl5": -0.7}, "work_function_eV": {"the_layer_alone": 5.46, "with_it": 5.13}, "wavenumbers_cm-1": "83i 42 58 60 83 94 149 161 182 217 220 329 496 514 530", "to_the_nearest_spectators_Å": ["Cl1–Si(l) 3.29", "Cl3–Cl(l) 3.38", "Cl3–Cl(l) 3.80"], "structure_Å": "Cl1 0.00 0.00 2.18; Si2 1.80 -1.05 2.46; Cl3 3.58 -0.10 1.95; Cl4 1.76 -3.10 2.11; Cl5 1.91 -0.97 4.52; Ni(s) -0.92 0.43 0.01; Ni(s) 1.76 -2.15 -0.03; Ni(s) 3.52 -0.28 -0.40; Si(l) -2.76 1.28 0.93; Cl(l) 4.03 3.14 2.80; Cl(l) 5.61 -3.06 3.21"}}, "notes": ["On the clean face, the saddle's mode hardly changes the reacting Si–Cl distance, so it's mainly another motion, such as a turn, a slide or an approach to the slab.", "In RPBE the reactant lies above the free molecule at this structure, so barriers and rates from that state mean little there."], "doubts": ["The barrier to getting through the layer from the gas has no estimate here, and may be what limits this step."], "run_times": ["a search for a fragment's layers with the learned potential PET-MAD (100 atoms): 3,895 s on 16 vCPUs (AMD EPYC).", "anneals by molecular dynamics, and relaxations with a learned potential, and not DFT (80 atoms): 103 s on one shared H100.", "relaxations with a learned potential, and not DFT (80 atoms): 2 s on one shared H100.", "rev-vdW-DF2 relaxation of a slab in our DFT code, 5 runs (80 atoms): 75 to 97 s each on 16 vCPUs (AMD EPYC).", "rev-vdW-DF2 single point on a slab in our DFT code, with a search for lower electronic states, 3 runs (80 to 85 atoms): 21 to 333 s each on 16 vCPUs (AMD EPYC).", "a search for a fragment's poses with the learned potential PET-MAD (77 atoms): 363 s on 16 vCPUs (AMD EPYC).", "a search for a step's saddles with the learned potential PET-MAD, 2 runs (77 to 85 atoms): 1,602 to 2,484 s each on 16 vCPUs (Intel Xeon).", "a search for a fragment's poses among spectators with the learned potential PET-MAD (85 atoms): 354 s on 16 vCPUs (AMD EPYC).", "rev-vdW-DF2 search for a saddle and its ends in our DFT code, with the learned potential PET-MAD choosing the steps (85 atoms): 686 s on 16 vCPUs (Intel Xeon).", "r²SCAN+rVV10 single point on a slab in our DFT code, with a search for lower electronic states, 2 runs (80 to 85 atoms): 139 to 300 s each on 16 vCPUs (AMD EPYC).", "optB88-vdW single point on a slab in our DFT code, with a search for lower electronic states, 2 runs (80 to 85 atoms): 54 to 104 s each on 16 vCPUs (AMD EPYC, Intel Xeon).", "RPBE single point on a slab in our DFT code, with a search for lower electronic states, 2 runs (80 to 85 atoms): 47 to 53 s each on 16 vCPUs (AMD EPYC, Intel Xeon).", "rev-vdW-DF2 force constants of an adsorbate by finite differences in our DFT code (85 atoms): 333 s on 16 vCPUs (AMD EPYC)."]}